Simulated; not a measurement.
{"formula": "InIBr2", "space_group": "P-1", "property": "relaxed structure and formation energy", "method": {"name": "r²SCAN+rVV10", "program": "dft", "known_error": "On layered crystals in our tests, it missed measured formation enthalpies by 0.08 eV per atom and volumes by 1.9% on average. Its competing phases and elements may have used any of our builds. Put on one zero, their energies agreed within 0.13 meV per atom in nine of ten, but about one magnetic run in fifty ended in another state."}, "notes": ["A learned potential took the relaxation's first steps, and DFT finished it. No distortion of lower symmetry was looked for, except any that an order of spins or orbitals brings, so the crystal may be unstable against one.", "The values with spin–orbit coupling rest on a further run, with no atom moved. All the others leave it out.", "The hull is built from a list of measured and predicted phases of these elements, in the same method. Most of those were relaxed by a learned potential and then loosely by DFT, which in a few left the potential's cell as it was.", "A label such as Br1 counts that element's sites, in the structure's order.", "The formation energy is relative to fcc In, solid I₂ and solid Br₂.", "The gap of a halide in r²SCAN+rVV10 is typically 25 to 35% too narrow, by our tests."], "structure": {"cell": {"a": 6.757, "b": 6.998, "c": 7.004, "alpha": 70.41, "beta": 80.72, "gamma": 61.14}, "sites": [["In", "2i", 0.1677, 0.1655, -0.0024], ["I", "2i", 0.169, 0.4121, 0.255], ["Br", "2i", 0.1486, 0.9341, 0.7651], ["Br", "2i", 0.493, 0.7785, 0.2369]], "relaxed_in": "r²SCAN+rVV10", "before_relaxation": {"source": "a calculated one from the Alexandria database", "space_group": "P-1", "cell": {"a": 6.944, "b": 7.177, "c": 7.614, "alpha": 72.2, "beta": 81.86, "gamma": 61.07}, "sites": [["In", "2i", 0.1675, 0.165, 0], ["I", "2i", 0.1561, 0.4209, 0.2396], ["Br", "2i", 0.1402, 0.934, 0.7845], ["Br", "2i", 0.4967, 0.7923, 0.2158]]}}, "values": {"formation_energy_eV_per_atom": -0.871, "energy_above_hull_meV_per_atom": 5, "cohesive_energy_eV_per_atom": 2.64, "band_gap_eV": 2.26, "gap_is_direct": false, "least_direct_gap_eV": 2.41, "density_g_per_cm3": 4.88, "volume_Å3_per_atom": 34.16, "magnetic_order": "none", "formation_energy_with_spin_orbit_eV_per_atom": -0.865, "band_gap_with_spin_orbit_eV": 2.18, "least_direct_gap_with_spin_orbit_eV": 2.33, "dimensions_of_bonding": 2, "is_polar": false, "nearest_neighbours_Å": {"In–Br": 2.71, "In–I": 2.89}, "neighbours": {"In": "4 Br (3 at 2.71 and 1 at 2.72 Å) and 2 I at 2.89 Å [InBr₄I₂ octahedron, angles 87 to 93°]", "I": "2 In at 2.89 Å (91° apart)", "Br1": "2 In at 2.71 Å (93° apart)", "Br2": "2 In at 2.71 and 2.72 Å (93° apart)"}, "shortest_distances_of_other_pairs_Å": {"In–In": 3.94}, "lowest_mixture_of_other_formulas": [{"formula": "InBr3", "space_group": "C2/m", "share_of_atoms": 0.667, "formation_energy_eV_per_atom": -1.007, "structure_is_from": "the Materials Project"}, {"formula": "InI3", "space_group": "C2/m", "share_of_atoms": 0.333, "formation_energy_eV_per_atom": -0.614, "structure_is_by_analogy": true}], "energy_above_that_mixture_meV_per_atom": 5}, "notes_on_the_results": {"notes": ["Through its 2 I and 4 Br, In shares edges with 3 In.", "The strongest bonds, judged by their lengths, form layers, and the shortest contact between those is I–I at 4.01 Å.", "Another structure of this formula, one from Alexandria in space group C2/m, lies 4 meV per atom below the crystal, which counts as a tie, and has nearly the same volume.", "No moments survive from a start with parallel spins.", "The band gap is indirect, from the zone-boundary point k = (0.5, 0, 0) to the zone-boundary point k = (0.5, 0.5, 0.5). The least direct gap lies at the zone-boundary point k = (0.5, 0, 0). Here k is in the reciprocal axes of the conventional cell."]}, "run_times": {"relaxation_and_ground_state": ["The learned potential PET-MAD, first guess at the structure, which DFT may not use (8 atoms): 9 s on 4 vCPUs (AMD EPYC).", "r²SCAN+rVV10 single point (8 atoms, 48 k-points, spin-polarised): 5 s on 16 vCPUs (AMD EPYC).", "r²SCAN+rVV10 single point (8 atoms, 3×3×3 k-mesh): 7 s on 4 vCPUs (Intel Xeon).", "r²SCAN+rVV10 relaxation, 2 runs (8 atoms): 17 s (48 k-points, 8 steps) and 26 s (180 k-points, 2 steps) on 16 vCPUs (Intel Xeon).", "r²SCAN+rVV10 single point with band energies (8 atoms, 48 k-points, bands at 154 k-points): 13 s on 16 vCPUs (Intel Xeon).", "r²SCAN+rVV10 single point with band energies (8 atoms, 48 k-points, bands at 29 k-points): 31 s on 4 vCPUs (Intel Xeon).", "r²SCAN+rVV10+SOC single point with band energies (8 atoms, 3×3×3 k-mesh, bands at 12 k-points): 11 s on 16 vCPUs (Intel Xeon).", "Together these used 22 vCPU-minutes."]}}